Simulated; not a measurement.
{"formula": "Ti6FeRh", "space_group": "I4/mmm", "property": "magnetic moments under pressure", "method": {"name": "r²SCAN, from cells of slightly less and more volume with the shape and atoms relaxed, at 0 K", "program": "dft", "known_error": "In our tests of r²SCAN on three strongly magnetic metals, the net moment's fall with pressure was within 12% of the measured one in two of them, but three times too small in YFe₂, and in 29 crystals whose d ln m/d ln V was 1 or more, another meta-GGA found no magnetic order in half, and typically differed by a factor of two in the rest."}, "notes": ["The remaining notes are on the crystal's structure and ground state.", "r²SCAN puts the magnetic metals Cr, Fe and Co too low in energy beside many of their compounds, so one that has been made can seem unstable, most of all where that element is among its competing phases.", "r²SCAN can give a metal moments that are too large, or that the real one lacks, and can choose the wrong order."], "structure": {"cell": {"a": 4.319, "c": 13.376}, "sites": [["Ti", "4e", 0, 0, 0.2475], ["Ti", "8g", 0, 0.5, 0.1125], ["Fe", "2a", 0, 0, 0], ["Rh", "2b", 0, 0, 0.5]], "relaxed_in": "r²SCAN", "starting_structure": "a calculated one from the Alexandria database"}, "values": {"log_moment_slope_with_log_volume": 6.18, "hydrostatic_bulk_modulus_GPa": 127}, "ground_state": {"method": "r²SCAN", "program": "dft", "energy_above_hull_meV_per_atom": 68, "magnetic_order": "ferrimagnetic"}, "notes_on_the_results": {"notes": ["With 2% less and more volume (steps of 0.02 in ln V), and the shape and atoms relaxed, in the same magnetic order, the pressure changes by +2.58 and −2.48 GPa, which is a bulk modulus of 127 GPa. Each 1% of volume changes a by 0.35% and c by 0.31%.", "The integral of the spin density's size, which is 0.55 μB per atom, changes by −14.25% when squeezed and by +10.47% when stretched, so d ln m/d ln V is 6.18. The net moment changes by −0.312 and +0.194 μB per formula unit."]}, "run_times": {"this_property": ["r²SCAN relaxation in a fixed cell, 7 runs (8 atoms, 800 k-points, spin-polarised): from 23 s (1 step) to 36 s (3 steps) on 16 vCPUs (Intel Xeon), summing to 3.7 min."]}}